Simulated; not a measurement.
{"film": "amorphous InGaZnO₄ of low density (5.53 g/cm³)", "defect": "one added H", "method": "Plane-wave PAW DFT in VASP 6.6.1, with the potentials In_d, Ga_d_GW, Zn, O and H, at 450 eV, in a periodic amorphous cell of about 72 metal atoms, made self-consistent at the one k-point (¼, ¼, ¼). Each run begins with a rough one in PBEsol, which in a charged cell gives a BRMIX warning, as it starts from neutral atoms. Every run is a single point at a structure that r²SCAN relaxed in our DFT code, in a cell that a learned potential had quenched. A defect's structure is a minimum from a search about one site. It needn't be the lowest there, nor its charge the stable one. The cell has one defect for about 100 O, and a uniform background cancels any charge. Its O are matched to the perfect film's by the least movement, which also names any vacant site, and a distance from the defect is from the nearest of that site and its H. r²SCAN and LAK are meta-GGAs, and HSE06 is a screened hybrid. A shift is a core electron's binding energy, as XPS sees it, less its element's mean in the perfect cell. An initial-state shift has no hole, and is that of the depth of r²SCAN's 1s level, for the metals too. A shift with the hole comes from the cost in total energy of taking an electron from one atom's O 1s, In 3d, Ga 2p or Zn 2p shell and out of the cell, while the valence electrons relax, without spin, and the atoms and the other core electrons are held. That cost less the 1s level's depth is set against its mean over eight O, or two atoms of that metal, drawn at random from the perfect cell, and the difference is added to the initial-state shift. A defect's cell is aligned with the perfect one on the levels of the half of the atoms that lie furthest from the defect. The atoms described are any hydroxyl's O, the nearest metal to any H on metal and, where electrons are trapped, the nearby metal or pair of metals whose spheres gain most s electrons in r²SCAN. Beside an H, those must also match the metals that hold the electrons in our DFT code. If that leaves no O or no metal, the most changed one is added, which is that within 4 Å whose 1s level the defect moves most, up or down. In, Ga and Zn count as bonded to O within 2.65, 2.35 and 2.5 Å, and to H within 2.45, 2.2 and 2.25, and H to O within 1.3.", "film's_making": "The film is modelled by 8 cubic, periodic and stoichiometric cells of 168 atoms, with no surface and no hydrogen of their own. A learned potential cooled each from a melt, at 10 K/ps from 1,900 to 700 K, in a swollen box that it then released, which left it less dense, with wider voids. r²SCAN relaxed the cells to zero pressure, though a cube keeps a shear stress of about 1 GPa, and aged them: it put a vacancy (neutral, and +2) or a proton at each O, or a hydride beside each metal atom, relaxed, undid that and relaxed again, and kept any form that was over 0.04 eV lower with no O–O or metal–metal bond. A wider search can still find lower ones. A sputtered or ALD film isn't made so, and its structure may differ.", "known_errors": "An initial-state shift can have the wrong sign beside a defect: in our first 450 or so defects, r²SCAN's hole added 0.4 to 1.0 eV at a hydroxyl, and took 0.3 to 1.0 eV from a metal with trapped electrons, 0.2 ± 0.1 from a hydride's metal and 0.1 ± 0.2 from an O beside a vacancy. Beside a charged defect that was alone, with no free carriers, the shifts would be roughly 0.2 eV higher for each positive charge and lower for each negative one, which can be 100% of them, and that isn't added. The few drawn atoms leave the zero of the shifts with a hole unsure by about 0.04 eV, or 8% of a shift of 0.5 eV. In five defects' cells, a cutoff of 600 eV or four k-points moved r²SCAN's shifts by at most 0.01 eV, or 2% of their mean size. Between gases, such shifts were within about 5% of those of PySCF with all electrons, though each metal had only two or three gases. No larger cell was tried, and no second code has repeated a film.", "lab_check": "Against hydroxyls' measured O 1s shifts in eight crystalline hydroxides and oxyhydroxides, r²SCAN's were 14% (0.16 eV) off on average, mostly too small, which passes our bar of 25%. LAK's and HSE06's were 12% off. In amorphous InGaZnO₄, ZnGa₂O₄ and ZnAl₂O₄, seven separations of O 1s from a metal's line, less the same in that metal's own oxide, were 92% (0.23 eV) off in r²SCAN, which misses that bar, though the sources themselves scatter by 0.1 to 0.3 eV. The shifts of metal–metal bonds in GaSe and InSe had the right sign and were 33% too small, but are too few for a test. No shift at a vacancy or a hydride was checked.", "series": "XPS shifts: added H atoms in amorphous InGaZnO₄ of low density (5.53 g/cm³)", "cell": {"name": "cell 2, site 81", "atoms_with_no_defect": "In24 Ga24 Zn24 O96", "side_Å": 12.94, "film's_density_g/cm³": 5.53}, "charge": "−1", "hydrogen_is": "a hydroxyl", "atoms_within_4_Å_of_the_defect_or_described_below,_by_their_numbers_in_this_cell,_xyz_in_Å": "H 168: 0.00 0.00 0.00; O 82: 0.40 -0.24 0.85; O 87: -1.19 1.11 -1.09; Zn 64: 2.45 -0.39 0.81; In 3: 0.18 -2.17 1.75; Ga 44: -0.87 2.72 -0.05; O 164: -1.57 1.95 1.51; Ga 35: -1.89 0.29 2.22; O 81: -2.65 -0.92 0.95; In 6: -2.95 0.03 -0.90; O 123: -1.90 -1.54 -2.15; O 148: 0.90 3.18 -0.42; In 7: -0.94 0.86 -3.08; O 84: 1.20 1.19 -2.90; O 130: -0.98 -1.06 3.12; O 92: -0.78 -3.43 0.38; Zn 60: 2.76 -2.11 -0.88; O 88: 1.98 -1.32 2.76; Ga 39: -1.79 -3.06 -1.14; O 151: 1.70 -2.05 -2.80; Ga 37: 2.21 -0.32 -3.24", "about_this_form": ["In r²SCAN this form's highest filled level lies over the conduction edge or within 0.3 eV of it, so in a larger cell the band may take its electrons.", "Its H is bonded as at charge +1, and metals nearby trap the two further electrons. Except in Ga-rich films with no In, such forms nearly always lie over their site's form at +1 in HSE06, even with the Fermi level at the conduction edge."], "atoms": [{"line": "O 1s of atom 82", "is": "a hydroxyl's O", "neighbours_(and_how_many_O_each_metal_has)": "Zn at 2.05 Å (3 O), In at 2.14 Å (5 O); H at 0.973 Å", "from_the_defect_Å": 0.97, "in_the_perfect_film": "Zn at 1.82 Å (3 O), Zn at 1.90 Å (4 O), In at 2.14 Å (5 O)", "moved_from_there_Å": 1.63, "initial-state_shift_in_r²SCAN_eV": -0.14, "of_which_the_change_from_the_perfect_film_eV": -0.19, "shift_with_the_hole_eV": {"r²SCAN": 0.18, "LAK": 0.26, "HSE06": 0.12}}, {"line": "Zn 2p of atom 60", "is": "a metal with a share of the trapped electrons", "neighbours": "O at 1.97, 2.17 and 2.19 Å; nearest metal Zn at 2.43 Å", "from_the_defect_Å": 3.58, "in_the_perfect_film": "O at 1.90, 1.94, 2.02 and 2.06 Å; nearest metal In at 2.92 Å", "moved_from_there_Å": 0.41, "s_electrons_gained_in_r²SCAN": 0.11, "initial-state_shift_in_r²SCAN_eV": 0.15, "of_which_the_change_from_the_perfect_film_eV": 0.13, "shift_with_the_hole_eV": {"r²SCAN": -0.59, "LAK": -0.62, "HSE06": -0.72}}], "other_atoms_within_4_Å": {"columns": "the atom (and its neighbours), its distance from the defect in Å, its initial-state shift in r²SCAN, and the change in that from the perfect film, in eV", "rows": ["O 87 (In2Ga) 1.96 -0.13 0.25", "Zn 64 (3 O) 2.61 0.16 -0.88", "In 3 (5 O) 2.80 0.00 -0.05", "Ga 44 (5 O) 2.85 -0.54 0.11", "O 164 (Ga2Zn) 2.92 -0.52 -0.03", "Ga 35 (4 O) 2.93 -0.04 -0.01", "O 81 (In2Ga) 2.97 -0.12 -0.08", "In 6 (6 O) 3.09 -0.12 0.06", "O 123 (InGaZn) 3.26 0.12 0.04", "O 148 (Ga2Zn) 3.33 -0.78 -0.01", "In 7 (5 O) 3.34 0.28 0.11", "O 84 (InGaZn) 3.36 -0.07 0.01", "O 130 (InGaZn2) 3.44 -0.17 -0.36", "O 92 (InGaZn2) 3.54 0.18 0.04", "O 88 (InGaZn2) 3.64 0.04 -0.16", "Ga 39 (4 O) 3.72 -0.02 0.03", "O 151 (Ga2Zn) 3.86 0.09 -0.20", "Ga 37 (4 O) 3.94 -0.09 -0.08"]}, "initial-state_shifts_in_r²SCAN_of_the_cell's_95_O_other_than_a_hydroxyl's": {"mean_change_from_the_perfect_film_of_the_10_within_4_Å_eV": -0.05, "greatest_eV": {"here": 0.76, "at_the_same_sites_in_the_perfect_film": 0.8}, "number_over_+0.8_eV": {"here": 0, "at_the_same_sites_in_the_perfect_film": 1}}, "rough_addition_to_the_shifts_beside_the_defect_if_it_were_alone,_with_no_background_or_free_carriers,_as_a_point_charge_in_the_film's_calculated_static_permittivity_eV": -0.24, "mean_seconds_for_one_hole_on_16_vCPUs,_with_the_last_two_starting_from_r²SCAN's_orbitals": {"the start in PBEsol": 248, "r²SCAN": 426, "LAK": 470, "HSE06": 2760}, "run_times": ["r²SCAN ground state, with core levels and field gradients, in VASP, 2 runs (168 to 169 atoms): 794 to 1,280 s each on 16 vCPUs (Intel Xeon).", "single points with a core hole in r²SCAN, then LAK, then HSE06, in VASP, 2 runs (169 atoms): 3,709 to 4,105 s each on 16 vCPUs (Intel Xeon).", "LAK ground state, with core levels and field gradients, in VASP (169 atoms): 763 s on 16 vCPUs (Intel Xeon).", "HSE06 ground state, with core levels and field gradients, in VASP (169 atoms): 2,769 s on 16 vCPUs (Intel Xeon)."]}